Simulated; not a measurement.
{"formula": "Sm2Ti2O5S2", "space_group": "I4/mmm", "property": "relaxed structure and ground state", "method": {"name": "vdW-DF3-opt2", "program": "VASP 6.6.1", "in_general": "The crystal is relaxed with density functional theory in VASP, a plane-wave PAW code, using vdW-DF3-opt2, a nonlocal van der Waals functional, with spin. DFT starts from a learned potential's guess (PET-MAD or PET-OMat) where that lies near the starting structure, and from the starting structure too where the guess goes far. A few collinear magnetic orders are tried wherever a moment survives, and the relaxation keeps the starting symmetry unless such an order lowers it. All this is at 0 K, for perfectly ordered crystals, without zero-point energy, spin–orbit coupling or a Hubbard U. VASP gives the energies, forces and stresses, and our own optimiser moves the atoms and the cell, with the stress corrected for the finite cutoff.", "caveats": ["Sm's empty 4f level may really lie below the conduction band, and narrow the gap.", "Holding 4f in the core can leave false steps in formation energy against La and Lu, which keep it in the valence. We haven't measured them in vdW-DF3-opt2. A frozen 4f shell overstates the lanthanides' contraction. In our r²SCAN tests against measured cells, insulators' volumes were typically 2% too large with Pr or Nd and 1 to 2% too small with Dy to Tm, against 0.5% too large with Y, La or Lu.", "Our PAW files hold the 4f electrons of Sm in the core, as those of a trivalent ion, so its 4f moments and levels are left out unless a method treats that shell by name."]}, "notes": ["Sm is calculated as trivalent, with its 4f electrons held in the core, so their moment and levels are left out."], "structure": {"cell": {"a": 3.813, "c": 23.032}, "sites": [["Sm", "4e", 0, 0, 0.3336], ["Ti", "4e", 0, 0, 0.0782], ["O", "2a", 0, 0, 0], ["O", "8g", 0, 0.5, 0.098], ["S", "4e", 0, 0, 0.2047]], "relaxed_in": "vdW-DF3-opt2", "starting_structure": "a measured one from the Crystallography Open Database", "before_relaxation": {"space_group": "I4/mmm", "cell": {"a": 3.819, "c": 22.964}, "sites": [["Sm", "4e", 0, 0, 0.3338], ["Ti", "4e", 0, 0, 0.0781], ["O", "2a", 0, 0, 0], ["O", "8g", 0, 0.5, 0.0975], ["S", "4e", 0, 0, 0.2037]]}}, "values": {"volume_Å3_per_atom": 15.22, "density_g_per_cm3": 5.36, "formation_energy_eV_per_atom": -3.09, "band_gap_eV": 0.76, "least_direct_gap_eV": 0.76, "magnetic_order_without_4f_moments": "none"}, "measured": ["Measured at an unlisted temperature: a = 3.819 Å and c = 22.964 Å (C. R. Acad. Sci. Paris, T. 1, Serie II 2, 93, 1999; COD 1009075). The relaxed volume is the same. In the measured cell, the relaxed fractional coordinates put every atom within 0.03 Å of its measured place."], "notes_on_the_results": {"notes": ["Relaxed Sm₂Ti₂O₅S₂: space group I4/mmm, 11 atoms in the primitive cell, 15.22 Å³ per atom, 5.36 g/cm³", "Neighbours: Sm has 4 O at 2.47 Å and 5 S (4 at 2.84 and 1 at 2.97 Å). Ti has 5 O (1 at 1.80 and 4 at 1.96 Å) and 1 S at 2.91 Å [TiO₅S octahedron, uneven bonds, angles 77 to 103°]. O1 has 2 Ti at 1.80 Å (180° apart). O2 has 2 Ti at 1.96 Å (153° apart) and 2 Sm at 2.47 Å. S has 5 Sm (4 at 2.84 and 1 at 2.97 Å) and 1 Ti at 2.91 Å. The shortest Sm–Ti distance is 3.38 Å, Ti–Ti 3.60 Å and Sm–Sm 3.81 Å.", "Formation energy: −3.090 eV per atom, from rhombohedral Sm (space group R-3m), ω-Ti (space group P6/mmm; vdW-DF3-opt2 puts this form 12 meV per atom lower than hcp Ti), O₂ molecules and orthorhombic S₈ (space group Fddd).", "Holding 4f in the core can leave false steps in formation energy against La and Lu, which keep it in the valence. We haven't measured them in vdW-DF3-opt2. A frozen 4f shell overstates the lanthanides' contraction. In our r²SCAN tests against measured cells, insulators' volumes were typically 2% too large with Pr or Nd and 1 to 2% too small with Dy to Tm, against 0.5% too large with Y, La or Lu. Sm's empty 4f level may really lie below the conduction band, and narrow the gap.", "Magnetism: no moments survive from a start with parallel spins. Sm's 4f moment is left out, since its 4f electrons are held in the core.", "Band gap (vdW-DF3-opt2): 0.76 eV, direct, at Γ."]}, "run_times": {"this_calculation": ["VASP, vdW-DF3-opt2 single point, 3 runs (11 atoms): from 43 s (25 k-points, spin-polarised, light settings) to 71 s (200 k-points) on 16 vCPUs, summing to 2.8 min.", "The learned potential PET-OMat, finite-difference Hessian to precondition DFT's relaxation (11 atoms): 11 s on 4 vCPUs (AMD EPYC).", "VASP, vdW-DF3-opt2 relaxation (11 atoms, 72 k-points, 3 steps): 2.4 min on 16 vCPUs (Intel Xeon).", "VASP, vdW-DF3-opt2 single point with band energies (11 atoms, 128 k-points, bands at 102 k-points): 2.1 min on 16 vCPUs (Intel Xeon).", "Together these used 2.0 vCPU-hours."]}}